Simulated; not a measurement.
{"formula": "IrSbSe4", "space_group": "C2/m", "property": "lattice thermal conductivity", "of": {"temperature_K": 600}, "method": {"name": "the phonons' Boltzmann equation with three-phonon, four-phonon and isotope scattering, and wave-like tunnelling between branches, on forces from r²SCAN+rVV10", "program": "The DFT code, phono3py 4.13 and FourPhonon 1.3, with our own scripts for the force constants", "known_error": "In our test of r²SCAN+rVV10 near 300 K on 14 crystals of layers or chains, and none of molecules, it was typically a factor of 1.4 from the measured value, and mostly too high."}, "notes": ["The crystal is taken as perfectly ordered, and any mixing of its elements on one kind of site, as in a solid solution, would usually lower the conductivity, and greatly if their masses differ widely.", "The conductivity is a mean over directions, for the perfect lattice as it is at 0 K, whether or not that survives to this temperature.", "The force constants were fitted to the forces in 244 randomly displaced supercells, with Born charges found by perturbation theory with r²SCAN.", "Across weak bonds the value is the least sure: in three layered crystals, other random supercells moved it by 11 to 24%, and the ratio of the best direction to the worst by up to 37%.", "The strongest bonds set the cubic forces' share, which says little of a loosely held atom.", "The carriers' medians are weighted by the heat that each mode carries, and that of the free path needn't be the product of the other two. These medians follow whichever modes still carry the heat, so more scattering can raise them.", "The carriers' speed along a direction is only its part that way, and the figures that name no direction are of the mean.", "Branches are counted from the lowest at each wavevector.", "The phonons' mesh has 2,090 wavevectors, and a listed mode's share of the heat is that of all its equivalent wavevectors together. The modes nearest Γ also stand for the longer waves that the mesh misses, so their shares, and those of the lowest frequencies, depend on the mesh.", "Tunnelling between branches is in the conductivity, and is left out of the shares of the heat and of the medians.", "The grains' walls are taken to scatter every phonon. The values by axis within one grain include tunnelling.", "An element's sites are numbered in the order in which the structure lists them.", "Wavevectors q are in the reciprocal axes of the conventional cell.", "The values leave out spin–orbit coupling.", "The remaining notes are on the crystal's structure and ground state.", "Without spin–orbit coupling, a narrow gap in r²SCAN+rVV10 of a compound of Sb, Te, Hg or Tl can be too wide as well as too narrow."], "structure": {"cell": {"a": 13.192, "b": 3.764, "c": 6.516, "beta": 117.69}, "sites": [["Ir", "2a", 0, 0, 0], ["Sb", "2d", 0, 0.5, 0.5], ["Se", "4i", 0.1271, 0, 0.8128], ["Se", "4i", 0.3846, 0, 0.742]], "relaxed_in": "r²SCAN+rVV10", "starting_structure": "a calculated one from the Alexandria database"}, "values": {"conductivity_W_per_m_K": 8.0, "conductivity_by_axis_W_per_m_K": {"a": 3.1, "b": 12, "c": 11}, "principal_conductivities_W_per_m_K": [0.76, 11, 12], "isotopically_pure_conductivity_W_per_m_K": 8.1, "conductivity_in_100_nm_grains_W_per_m_K": 5.5, "conductivity_by_axis_within_one_100_nm_grain_W_per_m_K": {"a": 2.0, "b": 8.7, "c": 7.4}, "frequency_below_which_heat_is_carried_in_100_nm_grains_cm-1": {"50%": 66, "90%": 122}, "percent_of_heat_by_the_lowest_three_branches_in_100_nm_grains": 66, "lattice_thermal_diffusivity_mm2_per_s": 4.7, "isochoric_heat_capacity_MJ_per_m3_K": 1.71, "heat_carriers": {"median_free_path_nm": 32, "median_speed_km_per_s": 2.4, "median_lifetime_ps": 12, "percent_of_heat_capacity_that_carries_half_the_heat": 3.7}, "heat_carriers_along_the_best_direction": {"median_speed_km_per_s": 2.1, "median_lifetime_ps": 11, "percent_of_heat_capacity_that_carries_half_the_heat": 2.6}, "heat_carriers_along_the_worst_direction": {"median_speed_km_per_s": 0.78, "median_lifetime_ps": 37, "percent_of_heat_capacity_that_carries_half_the_heat": 0.21}, "frequency_below_which_heat_is_carried_cm-1": {"50%": 59, "90%": 115}, "percent_of_heat_by_frequency_cm-1": {"0 to 20": 7, "20 to 40": 21, "40 to 60": 23, "60 to 80": 19, "80 to 100": 14, "100 to 120": 8, "120 to 140": 5, "over 140": 4}, "percent_of_heat_by_branch": {"1": 13, "2": 25, "3": 34, "4": 14, "5": 9, "6": 2, "7 to 18": 3}, "modes_that_carry_the_most_heat": [{"branch": 3, "at": "q = (0, 0, 1/11)", "equivalent_wavevectors": 2, "frequency_cm-1": 21, "speed_km_per_s": 4.5, "lifetime_ps": 130, "percent_of_heat": 1.8}, {"branch": 3, "at": "q = (1/5, 1/19, 0)", "equivalent_wavevectors": 4, "frequency_cm-1": 23, "speed_km_per_s": 4.1, "lifetime_ps": 51, "percent_of_heat": 1.1}, {"branch": 3, "at": "q = (1/5, 1/19, −1/11)", "equivalent_wavevectors": 4, "frequency_cm-1": 30, "speed_km_per_s": 4.4, "lifetime_ps": 43, "percent_of_heat": 1.0}, {"branch": 3, "at": "q = (0, 1/19, 0)", "equivalent_wavevectors": 2, "frequency_cm-1": 21, "speed_km_per_s": 4.5, "lifetime_ps": 76, "percent_of_heat": 1.0}, {"branch": 2, "at": "q = (1/5, 0, −1/11)", "equivalent_wavevectors": 2, "frequency_cm-1": 13, "speed_km_per_s": 2.6, "lifetime_ps": 180, "percent_of_heat": 0.9}, {"branch": 3, "at": "q = (1/5, 0, −1/11)", "equivalent_wavevectors": 2, "frequency_cm-1": 23, "speed_km_per_s": 4.4, "lifetime_ps": 60, "percent_of_heat": 0.9}, {"branch": 3, "at": "q = (0, 1/19, 1/11)", "equivalent_wavevectors": 4, "frequency_cm-1": 30, "speed_km_per_s": 4.4, "lifetime_ps": 33, "percent_of_heat": 0.8}, {"branch": 2, "at": "q = (0, 1/19, 1/11)", "equivalent_wavevectors": 4, "frequency_cm-1": 18, "speed_km_per_s": 2.8, "lifetime_ps": 78, "percent_of_heat": 0.7}], "heat_capacity_weighted_anharmonic_linewidth_percent_of_frequency": 1.2, "cubic_forces_at_classical_thermal_displacements_percent_of_harmonic": 20, "four_phonon_percent_of_heat_carrying_phonons_scattering": 9, "tunnelling_percent_of_conductivity": 1}, "ground_state": {"method": "r²SCAN+rVV10", "program": "dft", "energy_above_hull_meV_per_atom": 0, "magnetic_order": "none"}, "notes_on_the_results": {"notes": ["The direction of the lowest principal value lies 1° from the normal to b and c.", "The conductivity would be 12% higher without four-phonon scattering, and 10% lower in the relaxation-time approximation.", "Our own correction for the longest sound waves, which phono3py's mesh samples poorly, gives 5% of the conductivity.", "By the fitted force constants, the lowest optical mode at Γ is 83 cm⁻¹, with 48% of its kinetic energy on Se (25% on Se1 and 23% on Se2), 30% on Sb and 22% on Ir; and the lowest mode of the waves that double the cell, at the zone-boundary point q = (1, 0, 0), is 24 cm⁻¹, moving the atoms mostly along b, with 46% of its kinetic energy on Se (24% on Se2 and 22% on Se1), 32% on Ir and 22% on Sb. Under 40 cm⁻¹ the fit can be off by tens of cm⁻¹, and can hide a weak instability. A mode can be low because its atoms are heavy, so these shares needn't show which atom is held most loosely.", "A separate calculation of its harmonic spectrum, by frozen waves, found no imaginary mode at its own wavevectors."]}, "run_times": {"this_property": ["Drawing of randomly displaced supercells: 2 s on 4 vCPUs (AMD EPYC).", "r²SCAN+rVV10 single point, 122 runs: from 7 s (24 atoms, 15 k-points) to 30 s (30 atoms, 32 k-points) on 16 vCPUs, summing to 27 min.", "r²SCAN+rVV10 single point, 126 runs: from 14 s (18 atoms, 12 k-points) to 49 s (24 atoms, 12 k-points) on 4 vCPUs, summing to 51 min.", "r²SCAN DFPT permittivity and Born charges with their ground state (6 atoms, 160 k-points, 640-point k-mesh for the density and further k-points of its own for the field's response): 78 s on 16 vCPUs (AMD EPYC).", "phono3py and FourPhonon, phonon Boltzmann transport with three-phonon scattering and randomly sampled four-phonon processes, after a fit of force constants to given forces (6 atoms, 2,090 three-phonon q-points): 5.3 min on 16 vCPUs (Intel Xeon).", "Together these used 12 vCPU-hours."]}}